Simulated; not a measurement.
{"material": "amorphous B₀.₆Ga₀.₄O₁.₅ on InAs", "family": "amorphous insulators on silicon, germanium and other cubic channels", "design": {"channel": "InAs", "host": "B", "guest": "Ga", "share": 0.4, "nitrogen": 0}, "what": "one periodic stack of amorphous B₀.₆Ga₀.₄O₁.₅ and InAs(001), with two interfaces", "formula": "Ga31In48As40B47O129", "method": "A stack is periodic, with two abrupt interfaces on InAs(001), and has no native oxide, interlayer, hydrogen or fixed charge. Both of the channel's faces end in In. The insulator has just enough extra anions to take the electrons of the faces' cut bonds. The insulator was melted and quenched between the faces by the learned potential PET-MAD, with every mass set to 25 u, under restraints that keep the channel whole, its back bonds free of anions, the anions apart and the film unpolarised. Then r²SCAN relaxed it for up to about eight steps at one k-point, with the channel's inner planes held, and lined up the two sides by the potentials at their atoms. The insulator's edges are medians over 6 cells of the glass alone, which PET-MAD quenched and r²SCAN relaxed. They are from PBE0 with 1/ε∞ of exact exchange, in one snapshot of PET-MAD's zero-point and 300 K vibrations. The channel's edges are HSE06's at r²SCAN's lattice, with the valence edge raised as spin–orbit coupling raises r²SCAN's. The code is our DFT code, but for the channel's lattice and spin–orbit shift and the glass's ε∞, which are VASP's.", "check_against_measurements": {"summary": "This method failed its check, against internal photoemission from one group on 12 channels and photoemission from seven groups on silicon. Between channels, a change in the insulator's conduction edge over the channel's valence edge was 0.68 eV off (root mean square), where 0.5 was allowed and predicting no change gives 0.70. A change of insulator was 0.69 eV off for electrons, against 0.64, and 0.87 for holes, against 0.92. Without silica, both were about twice as far off as predicting no change. Against internal photoemission, the conduction edges of insulators other than silica lay 0.5 eV too low on silicon, on average, and 0.5 eV too high on germanium. Barriers for holes were 0.7 eV too high on average, and Al₂O₃'s and HfO₂'s on silicon 0.9 to 2.3 eV too high. Nine of the alloy channels weren't compared, SiGe among them. The channel's gap, which the barrier for electrons subtracts, is unchecked, as are the density, the permittivity and the bonds.", "properties": {}}, "caveats": ["The potential feels no long-range field, and it sets where the ions near the interface end up, and so the interface's dipole. Melting eight pairs again in r²SCAN moved their mean barriers by up to 0.7 eV, and the standard errors leave that out.", "A stack has a gap if r²SCAN gives it over 0.3 eV at its one k-point. The others are averaged in, and the mean is unsound if they are the majority.", "By our own rule, a cell is partly crystallised if its cations' strongest Bragg peak is over half a perfect crystal's. Glassy ones have 0.15 to 0.4 of it, and some lie between.", "The hybrid's gaps of these glasses can miss those of real films by about 2 eV either way. Silica's is 9.9 eV against a measured 8.9 (Afanas'ev and Stesmans, 2000)."], "this_stack": {"electron_barrier_ev": 3.546, "hole_barrier_ev": 3.565, "r2scan_gap_at_one_k_point_ev": 1.339}, "mean_of_all_stacks": {"electron_barrier_ev": 3.417, "hole_barrier_ev": 3.695, "percent_with_a_gap": 100.0}, "partly_crystallised": false, "strongest_bragg_peak_of_the_cations": 0.118, "mean_atom_of_the_channel_faces": {"bonds_to_insulator_anions": 2.562, "bonds_to_insulator_cations": 0.125, "bonds_along_the_face": 0.0, "share_with_under_four_bonds": 0.0}, "largest_force_left_ev_angstrom": 0.041, "quench_ps": 14.7, "structure_from_learned_potential": {"lattice_angstrom": [[12.219, 0.0, 0.0], [0.0, 12.219, 0.0], [0.0, 0.0, 35.71]], "sites_fractional": [["In", 0.966, 0.9979, 0.4297], ["In", 0.2328, 0.1919, 0.4319], ["In", 0.0119, 0.4935, 0.4255], ["In", 0.2425, 0.7558, 0.4189], ["In", 0.4883, 0.0122, 0.4329], ["In", 0.7084, 0.2408, 0.4235], ["In", 0.5033, 0.5326, 0.4235], ["In", 0.7491, 0.7519, 0.4259], ["As", 0.1349, 0.3595, 0.3864], ["As", 0.373, 0.1194, 0.3823], ["As", 0.1099, 0.8889, 0.3854], ["As", 0.3698, 0.6327, 0.3787], ["As", 0.6058, 0.3812, 0.3822], ["As", 0.8571, 0.1297, 0.3848], ["As", 0.6182, 0.8823, 0.3883], ["As", 0.8768, 0.6198, 0.3861], ["In", 0.9985, 0.2509, 0.3432], ["In", 0.2448, 0.9956, 0.3409], ["In", 0.9987, 0.7484, 0.343], ["In", 0.2454, 0.4935, 0.3421], ["In", 0.4954, 0.2486, 0.34], ["In", 0.7445, 0.9958, 0.342], ["In", 0.5043, 0.7561, 0.3416], ["In", 0.7486, 0.4975, 0.3426], ["As", 0.125, 0.125, 0.2994], ["As", 0.375, 0.375, 0.2994], ["As", 0.125, 0.625, 0.2994], ["As", 0.375, 0.875, 0.2994], ["As", 0.625, 0.125, 0.2994], ["As", 0.875, 0.375, 0.2994], ["As", 0.625, 0.625, 0.2994], ["As", 0.875, 0.875, 0.2994], ["In", 0.0, 0.0, 0.2566], ["In", 0.25, 0.25, 0.2566], ["In", 0.0, 0.5, 0.2566], ["In", 0.25, 0.75, 0.2566], ["In", 0.5, 0.0, 0.2566], ["In", 0.75, 0.25, 0.2566], ["In", 0.5, 0.5, 0.2566], ["In", 0.75, 0.75, 0.2566], ["As", 0.125, 0.375, 0.2139], ["As", 0.375, 0.125, 0.2139], ["As", 0.125, 0.875, 0.2139], ["As", 0.375, 0.625, 0.2139], ["As", 0.625, 0.375, 0.2139], ["As", 0.875, 0.125, 0.2139], ["As", 0.625, 0.875, 0.2139], ["As", 0.875, 0.625, 0.2139], ["In", 0.0, 0.25, 0.1711], ["In", 0.25, 0.0, 0.1711], ["In", 0.0, 0.75, 0.1711], ["In", 0.25, 0.5, 0.1711], ["In", 0.5, 0.25, 0.1711], ["In", 0.75, 0.0, 0.1711], ["In", 0.5, 0.75, 0.1711], ["In", 0.75, 0.5, 0.1711], ["As", 0.125, 0.125, 0.1283], ["As", 0.375, 0.375, 0.1283], ["As", 0.125, 0.625, 0.1283], ["As", 0.375, 0.875, 0.1283], ["As", 0.625, 0.125, 0.1283], ["As", 0.875, 0.375, 0.1283], ["As", 0.625, 0.625, 0.1283], ["As", 0.875, 0.875, 0.1283], ["In", 0.0013, 0.0007, 0.085], ["In", 0.2518, 0.2462, 0.0878], ["In", 0.9979, 0.5042, 0.0871], ["In", 0.25, 0.7529, 0.0847], ["In", 0.4948, 0.0032, 0.0847], ["In", 0.7468, 0.252, 0.0868], ["In", 0.4983, 0.5052, 0.0881], ["In", 0.7467, 0.7528, 0.086], ["As", 0.1294, 0.3782, 0.0481], ["As", 0.3618, 0.123, 0.042], ["As", 0.1274, 0.8809, 0.0398], ["As", 0.3845, 0.6314, 0.0444], ["As", 0.6248, 0.3833, 0.0473], ["As", 0.8753, 0.1328, 0.0435], ["As", 0.6202, 0.8747, 0.0432], ["As", 0.8718, 0.6246, 0.044], ["In", 0.9934, 0.2728, 0.0059], ["In", 0.2219, 0.0232, 0.9937], ["In", 0.9838, 0.7617, 0.0043], ["In", 0.2794, 0.4788, 0.0099], ["In", 0.4876, 0.2649, 0.0089], ["In", 0.7598, 0.9913, 0.006], ["In", 0.5131, 0.7409, 0.9969], ["In", 0.7547, 0.4923, 0.0015], ["B", 0.2413, 0.1351, 0.7326], ["O", 0.1523, 0.7575, 0.5755], ["O", 0.831, 0.4414, 0.6668], ["Ga", 0.7437, 0.3555, 0.7005], ["O", 0.1423, 0.1856, 0.7304], ["O", 0.5061, 0.9867, 0.9397], ["O", 0.0763, 0.5152, 0.924], ["B", 0.4544, 0.2482, 0.5097], ["O", 0.3176, 0.0004, 0.9489], ["O", 0.4029, 0.0337, 0.6319], ["Ga", 0.0745, 0.592, 0.7135], ["O", 0.68, 0.4086, 0.8724], ["O", 0.1111, 0.1383, 0.9724], ["O", 0.925, 0.6123, 0.7211], ["O", 0.4661, 0.5939, 0.5647], ["B", 0.4823, 0.9865, 0.6526], ["O", 0.9775, 0.9398, 0.5954], ["O", 0.9632, 0.1258, 0.6155], ["Ga", 0.0214, 0.2814, 0.8686], ["Ga", 0.4327, 0.7137, 0.5914], ["B", 0.6465, 0.136, 0.7427], ["O", 0.864, 0.2397, 0.5589], ["O", 0.6386, 0.7824, 0.8752], ["O", 0.5218, 0.5741, 0.7777], ["B", 0.8234, 0.4005, 0.4697], ["Ga", 0.7052, 0.9957, 0.6837], ["O", 0.4919, 0.2093, 0.625], ["Ga", 0.8712, 0.7228, 0.7535], ["Ga", 0.1567, 0.3845, 0.5028], ["O", 0.7653, 0.7122, 0.6717], ["O", 0.8119, 0.8, 0.9045], ["O", 0.8224, 0.3088, 0.6212], ["O", 0.1186, 0.2906, 0.6752], ["Ga", 0.5266, 0.4251, 0.8507], ["B", 0.4082, 0.9376, 0.9525], ["B", 0.3455, 0.2658, 0.5723], ["O", 0.0735, 0.0956, 0.5657], ["O", 0.1925, 0.5896, 0.857], ["O", 0.3188, 0.9188, 0.5048], ["B", 0.625, 0.808, 0.5966], ["O", 0.6114, 0.7132, 0.8137], ["O", 0.9875, 0.0481, 0.7943], ["Ga", 0.0051, 0.8047, 0.5746], ["B", 0.2339, 0.8395, 0.5723], ["O", 0.3698, 0.8322, 0.4471], ["O", 0.0544, 0.3062, 0.9511], ["Ga", 0.4495, 0.744, 0.6735], ["B", 0.5259, 0.6058, 0.5324], ["O", 0.3797, 0.2778, 0.5364], ["O", 0.5342, 0.174, 0.5167], ["O", 0.2931, 0.7427, 0.7775], ["B", 0.1575, 0.9617, 0.7465], ["B", 0.5796, 0.5453, 0.958], ["O", 0.8913, 0.2177, 0.7917], ["B", 0.8198, 0.2208, 0.7622], ["B", 0.1386, 0.6055, 0.4764], ["B", 0.6104, 0.9533, 0.9405], ["O", 0.232, 0.4594, 0.538], ["Ga", 0.2218, 0.4473, 0.8527], ["O", 0.661, 0.8601, 0.7025], ["O", 0.0761, 0.1369, 0.4459], ["B", 0.6501, 0.1445, 0.9538], ["O", 0.0274, 0.5672, 0.5673], ["O", 0.0904, 0.1757, 0.9041], ["O", 0.1889, 0.9434, 0.5693], ["O", 0.8709, 0.8804, 0.9853], ["O", 0.1849, 0.6607, 0.5047], ["B", 0.1867, 0.707, 0.7753], ["O", 0.6034, 0.1295, 0.4548], ["O", 0.7812, 0.9619, 0.5145], ["B", 0.5481, 0.6192, 0.8118], ["O", 0.3601, 0.7232, 0.7145], ["O", 0.9589, 0.1537, 0.849], ["O", 0.3464, 0.3308, 0.7715], ["Ga", 0.2442, 0.5806, 0.6438], ["Ga", 0.6276, 0.3477, 0.9154], ["O", 0.729, 0.3448, 0.4683], ["O", 0.9999, 0.7989, 0.6813], ["B", 0.998, 0.4751, 0.5852], ["B", 0.5457, 0.2899, 0.7084], ["O", 0.3378, 0.1893, 0.7263], ["B", 0.7979, 0.2414, 0.5895], ["O", 0.5868, 0.2283, 0.7375], ["B", 0.8365, 0.6201, 0.8257], ["Ga", 0.8334, 0.8196, 0.6399], ["O", 0.4512, 0.3027, 0.4762], ["O", 0.6428, 0.4498, 0.9541], ["O", 0.6437, 0.6103, 0.4411], ["O", 0.1059, 0.6484, 0.6601], ["O", 0.8413, 0.954, 0.6645], ["O", 0.72, 0.1408, 0.5075], ["Ga", 0.5914, 0.8037, 0.5112], ["O", 0.2436, 0.5462, 0.5928], ["B", 0.6186, 0.1476, 0.4931], ["Ga", 0.9094, 0.8675, 0.9347], ["O", 0.3386, 0.8192, 0.5762], ["Ga", 0.9897, 0.6416, 0.9081], ["O", 0.1301, 0.6427, 0.4406], ["B", 0.1464, 0.3978, 0.6835], ["B", 0.4141, 0.1371, 0.6157], ["B", 0.7034, 0.8084, 0.905], ["O", 0.8807, 0.5187, 0.8294], ["O", 0.8316, 0.508, 0.4803], ["Ga", 0.161, 0.6124, 0.5519], ["Ga", 0.528, 0.9103, 0.7263], ["O", 0.9511, 0.7765, 0.5301], ["O", 0.5773, 0.6853, 0.6964], ["O", 0.1205, 0.3478, 0.8422], ["Ga", 0.9524, 0.4217, 0.9355], ["O", 0.6659, 0.2096, 0.9244], ["B", 0.2901, 0.025, 0.4973], ["O", 0.7315, 0.8285, 0.6039], ["O", 0.8975, 0.093, 0.4841], ["O", 0.986, 0.1543, 0.6948], ["O", 0.7245, 0.7038, 0.7366], ["O", 0.2481, 0.0268, 0.7408], ["O", 0.0857, 0.448, 0.7107], ["O", 0.3629, 0.6714, 0.6391], ["O", 0.088, 0.5017, 0.4805], ["B", 0.0304, 0.7305, 0.6535], ["O", 0.1218, 0.6934, 0.806], ["O", 0.9636, 0.9952, 0.9211], ["O", 0.7514, 0.1424, 0.6735], ["O", 0.0559, 0.3781, 0.5845], ["O", 0.2342, 0.5512, 0.9611], ["Ga", 0.0278, 0.0452, 0.8807], ["O", 0.093, 0.9671, 0.8449], ["O", 0.4489, 0.3397, 0.7137], ["O", 0.0324, 0.6975, 0.8645], ["B", 0.1169, 0.6592, 0.8425], ["O", 0.0609, 0.274, 0.5145], ["B", 0.4035, 0.3597, 0.8032], ["O", 0.4844, 0.3693, 0.8989], ["Ga", 0.3931, 0.4421, 0.9319], ["O", 0.3794, 0.4758, 0.4577], ["O", 0.2596, 0.3255, 0.4708], ["O", 0.9609, 0.7406, 0.6223], ["Ga", 0.6076, 0.598, 0.739], ["O", 0.744, 0.1357, 0.7606], ["O", 0.6907, 0.0326, 0.9497], ["B", 0.2643, 0.4476, 0.5746], ["O", 0.4779, 0.5624, 0.9451], ["Ga", 0.7005, 0.58, 0.4879], ["O", 0.9066, 0.3493, 0.8921], ["O", 0.8629, 0.6993, 0.8017], ["Ga", 0.9797, 0.2179, 0.4743], ["Ga", 0.8185, 0.468, 0.872], ["B", 0.3957, 0.8757, 0.4803], ["B", 0.6683, 0.7139, 0.847], ["B", 0.8564, 0.4102, 0.63], ["O", 0.6465, 0.849, 0.9365], ["O", 0.0003, 0.7451, 0.9459], ["Ga", 0.8531, 0.8383, 0.5004], ["O", 0.3333, 0.0799, 0.4676], ["O", 0.8708, 0.5456, 0.9155], ["O", 0.5887, 0.0242, 0.6505], ["O", 0.4491, 0.841, 0.7597], ["B", 0.3656, 0.3733, 0.4683], ["O", 0.615, 0.3083, 0.678], ["O", 0.9061, 0.4849, 0.6083], ["O", 0.4554, 0.9052, 0.6788], ["Ga", 0.6326, 0.1805, 0.6379], ["O", 0.5237, 0.5712, 0.8449], ["O", 0.6109, 0.1657, 0.988], ["O", 0.7086, 0.1796, 0.5941], ["O", 0.545, 0.7705, 0.6224], ["O", 0.3823, 0.3696, 0.9784], ["O", 0.337, 0.1658, 0.5894], ["B", 0.376, 0.2878, 0.7381], ["O", 0.6092, 0.0381, 0.7281], ["B", 0.944, 0.1378, 0.8106], ["O", 0.1028, 0.9244, 0.7158], ["B", 0.0894, 0.2015, 0.9416], ["O", 0.9219, 0.3498, 0.4564], ["B", 0.0146, 0.856, 0.715], ["O", 0.5816, 0.8207, 0.5616], ["O", 0.3536, 0.4132, 0.8327], ["O", 0.6298, 0.6206, 0.9813], ["O", 0.9377, 0.8489, 0.7415], ["O", 0.2129, 0.0763, 0.5199], ["B", 0.6828, 0.7462, 0.7002], ["O", 0.6169, 0.5411, 0.5269], ["O", 0.2295, 0.4501, 0.6653], ["O", 0.8859, 0.3975, 0.9817], ["O", 0.5008, 0.6858, 0.5063], ["O", 0.8823, 0.8576, 0.4498], ["O", 0.1394, 0.6924, 0.7408], ["B", 0.3665, 0.7676, 0.7492], ["B", 0.0794, 0.2115, 0.6993], ["O", 0.7264, 0.7468, 0.4914], ["B", 0.0021, 0.0452, 0.5933], ["O", 0.5113, 0.3381, 0.8094], ["O", 0.1337, 0.9298, 0.782], ["Ga", 0.8948, 0.103, 0.6601], ["B", 0.8001, 0.0641, 0.5024], ["O", 0.754, 0.642, 0.8523], ["O", 0.5064, 0.9076, 0.4852], ["O", 0.3065, 0.3572, 0.5905], ["O", 0.8234, 0.3046, 0.7381], ["O", 0.6991, 0.497, 0.7169], ["Ga", 0.0098, 0.2512, 0.5639], ["O", 0.4071, 0.8399, 0.9703], ["B", 0.1875, 0.5049, 0.9311], ["B", 0.165, 0.036, 0.551], ["O", 0.256, 0.4417, 0.908], ["Ga", 0.8088, 0.5762, 0.6918], ["B", 0.0708, 0.9808, 0.8082]]}, "structure_after_r2scan": {"lattice_angstrom": [[12.219, 0.0, 0.0], [0.0, 12.219, 0.0], [0.0, 0.0, 35.71]], "sites_fractional": [["In", 0.9723, 0.9927, 0.4299], ["In", 0.239, 0.1847, 0.4325], ["In", 0.0149, 0.4901, 0.4277], ["In", 0.2477, 0.7499, 0.4204], ["In", 0.4916, 0.0047, 0.4313], ["In", 0.7118, 0.2355, 0.4235], ["In", 0.5064, 0.5282, 0.4251], ["In", 0.7549, 0.7474, 0.4253], ["As", 0.1372, 0.3569, 0.3876], ["As", 0.3772, 0.1179, 0.3817], ["As", 0.116, 0.8844, 0.3863], ["As", 0.373, 0.6274, 0.3795], ["As", 0.6094, 0.3788, 0.383], ["As", 0.8616, 0.1256, 0.3854], ["As", 0.6223, 0.8776, 0.388], ["As", 0.8825, 0.6158, 0.3862], ["In", 0.9995, 0.2515, 0.344], ["In", 0.2459, 0.9961, 0.3413], ["In", 0.0, 0.7482, 0.3433], ["In", 0.2442, 0.4915, 0.3428], ["In", 0.4969, 0.2501, 0.3403], ["In", 0.7454, 0.9961, 0.3423], ["In", 0.5035, 0.7545, 0.342], ["In", 0.7495, 0.4975, 0.3432], ["As", 0.125, 0.125, 0.2994], ["As", 0.375, 0.375, 0.2994], ["As", 0.125, 0.625, 0.2994], ["As", 0.375, 0.875, 0.2994], ["As", 0.625, 0.125, 0.2994], ["As", 0.875, 0.375, 0.2994], ["As", 0.625, 0.625, 0.2994], ["As", 0.875, 0.875, 0.2994], ["In", 0.0, 0.0, 0.2566], ["In", 0.25, 0.25, 0.2566], ["In", 0.0, 0.5, 0.2566], ["In", 0.25, 0.75, 0.2566], ["In", 0.5, 0.0, 0.2566], ["In", 0.75, 0.25, 0.2566], ["In", 0.5, 0.5, 0.2566], ["In", 0.75, 0.75, 0.2566], ["As", 0.125, 0.375, 0.2139], ["As", 0.375, 0.125, 0.2139], ["As", 0.125, 0.875, 0.2139], ["As", 0.375, 0.625, 0.2139], ["As", 0.625, 0.375, 0.2139], ["As", 0.875, 0.125, 0.2139], ["As", 0.625, 0.875, 0.2139], ["As", 0.875, 0.625, 0.2139], ["In", 0.0, 0.25, 0.1711], ["In", 0.25, 0.0, 0.1711], ["In", 0.0, 0.75, 0.1711], ["In", 0.25, 0.5, 0.1711], ["In", 0.5, 0.25, 0.1711], ["In", 0.75, 0.0, 0.1711], ["In", 0.5, 0.75, 0.1711], ["In", 0.75, 0.5, 0.1711], ["As", 0.125, 0.125, 0.1283], ["As", 0.375, 0.375, 0.1283], ["As", 0.125, 0.625, 0.1283], ["As", 0.375, 0.875, 0.1283], ["As", 0.625, 0.125, 0.1283], ["As", 0.875, 0.375, 0.1283], ["As", 0.625, 0.625, 0.1283], ["As", 0.875, 0.875, 0.1283], ["In", 0.0034, 0.998, 0.0846], ["In", 0.2542, 0.2439, 0.087], ["In", 0.0017, 0.5007, 0.0865], ["In", 0.2548, 0.7479, 0.0839], ["In", 0.4975, 0.9999, 0.0842], ["In", 0.7496, 0.2493, 0.0863], ["In", 0.501, 0.5031, 0.0871], ["In", 0.749, 0.7495, 0.0853], ["As", 0.1356, 0.3781, 0.0465], ["As", 0.3629, 0.1172, 0.0409], ["As", 0.1279, 0.8742, 0.0393], ["As", 0.3932, 0.6322, 0.042], ["As", 0.628, 0.3799, 0.0461], ["As", 0.8799, 0.1319, 0.0424], ["As", 0.6202, 0.8683, 0.0418], ["As", 0.8738, 0.6192, 0.0428], ["In", 0.0009, 0.2708, 0.0045], ["In", 0.2195, 0.0162, 0.9932], ["In", 0.9851, 0.7555, 0.0022], ["In", 0.289, 0.4769, 0.0083], ["In", 0.491, 0.2586, 0.0083], ["In", 0.7648, 0.9858, 0.0072], ["In", 0.5215, 0.7372, 0.9906], ["In", 0.7606, 0.4849, 0.9997], ["B", 0.2573, 0.1312, 0.7275], ["O", 0.1693, 0.7496, 0.5748], ["O", 0.8474, 0.4401, 0.6678], ["Ga", 0.7608, 0.3558, 0.7021], ["O", 0.1499, 0.1559, 0.7217], ["O", 0.5026, 0.9849, 0.9432], ["O", 0.0853, 0.5087, 0.9197], ["B", 0.4631, 0.2403, 0.5102], ["O", 0.3117, 0.9935, 0.9475], ["O", 0.4134, 0.0263, 0.6336], ["Ga", 0.0941, 0.5812, 0.7126], ["O", 0.6918, 0.3969, 0.8701], ["O", 0.1124, 0.1362, 0.9726], ["O", 0.9473, 0.6113, 0.7207], ["O", 0.4813, 0.5871, 0.5644], ["B", 0.4973, 0.9797, 0.6525], ["O", 0.9871, 0.9302, 0.5937], ["O", 0.9667, 0.1207, 0.6091], ["Ga", 0.0342, 0.271, 0.8679], ["Ga", 0.4535, 0.7085, 0.5913], ["B", 0.6582, 0.1329, 0.7417], ["O", 0.8646, 0.2494, 0.5576], ["O", 0.6318, 0.7592, 0.8809], ["O", 0.5412, 0.572, 0.7776], ["B", 0.8324, 0.3918, 0.4692], ["Ga", 0.718, 0.994, 0.6813], ["O", 0.4947, 0.2062, 0.6302], ["Ga", 0.8979, 0.7224, 0.7539], ["Ga", 0.1633, 0.3748, 0.5055], ["O", 0.7888, 0.7128, 0.6717], ["O", 0.7995, 0.8243, 0.9046], ["O", 0.8389, 0.308, 0.6217], ["O", 0.1549, 0.2855, 0.6722], ["Ga", 0.5389, 0.4137, 0.8491], ["B", 0.4028, 0.9325, 0.953], ["B", 0.3578, 0.2577, 0.5737], ["O", 0.0848, 0.0821, 0.5632], ["O", 0.2036, 0.582, 0.8526], ["O", 0.3324, 0.9065, 0.5041], ["B", 0.645, 0.8001, 0.5968], ["O", 0.6237, 0.7085, 0.8164], ["O", 0.0212, 0.041, 0.7928], ["Ga", 0.0206, 0.793, 0.5741], ["B", 0.2511, 0.8315, 0.5725], ["O", 0.382, 0.8275, 0.4454], ["O", 0.0639, 0.3035, 0.9491], ["Ga", 0.4733, 0.7369, 0.6735], ["B", 0.5377, 0.5965, 0.5314], ["O", 0.3919, 0.2708, 0.5377], ["O", 0.5415, 0.1639, 0.516], ["O", 0.3142, 0.7343, 0.7772], ["B", 0.1945, 0.9574, 0.7469], ["B", 0.5877, 0.5363, 0.9553], ["O", 0.91, 0.2007, 0.7898], ["B", 0.8352, 0.2103, 0.7616], ["B", 0.1493, 0.596, 0.4775], ["B", 0.6052, 0.9472, 0.944], ["O", 0.2442, 0.4499, 0.5395], ["Ga", 0.2325, 0.4395, 0.8524], ["O", 0.6829, 0.8597, 0.703], ["O", 0.0819, 0.1315, 0.4457], ["B", 0.6567, 0.1374, 0.9526], ["O", 0.043, 0.5625, 0.567], ["O", 0.1045, 0.1696, 0.9038], ["O", 0.2056, 0.9351, 0.5693], ["O", 0.8761, 0.8787, 0.9842], ["O", 0.2019, 0.6503, 0.5047], ["B", 0.2078, 0.6988, 0.7739], ["O", 0.6075, 0.1213, 0.4537], ["O", 0.7868, 0.9498, 0.5136], ["B", 0.5633, 0.6131, 0.8127], ["O", 0.3856, 0.7123, 0.7146], ["O", 0.9773, 0.1409, 0.8478], ["O", 0.3537, 0.3253, 0.7705], ["Ga", 0.266, 0.5788, 0.6447], ["Ga", 0.6405, 0.3367, 0.9136], ["O", 0.7357, 0.3402, 0.4678], ["O", 0.0299, 0.803, 0.6799], ["B", 0.0121, 0.4716, 0.5857], ["B", 0.5609, 0.2927, 0.7095], ["O", 0.3418, 0.201, 0.7199], ["B", 0.8008, 0.2518, 0.5888], ["O", 0.6007, 0.2269, 0.7376], ["B", 0.8464, 0.6229, 0.8256], ["Ga", 0.8544, 0.8199, 0.6392], ["O", 0.4569, 0.2955, 0.4768], ["O", 0.651, 0.4408, 0.9518], ["O", 0.6519, 0.6032, 0.4396], ["O", 0.125, 0.6429, 0.6594], ["O", 0.8571, 0.9559, 0.6626], ["O", 0.7272, 0.1296, 0.5054], ["Ga", 0.6043, 0.7948, 0.5112], ["O", 0.2595, 0.5387, 0.594], ["B", 0.6245, 0.137, 0.492], ["Ga", 0.9115, 0.8667, 0.9335], ["O", 0.356, 0.8115, 0.5762], ["Ga", 0.9998, 0.6344, 0.9055], ["O", 0.1344, 0.6356, 0.442], ["B", 0.1711, 0.3931, 0.6819], ["B", 0.422, 0.1309, 0.6186], ["B", 0.6937, 0.8046, 0.9085], ["O", 0.881, 0.5169, 0.8264], ["O", 0.8433, 0.5012, 0.4775], ["Ga", 0.1791, 0.6039, 0.5524], ["Ga", 0.5475, 0.9048, 0.7262], ["O", 0.9677, 0.7722, 0.5288], ["O", 0.6026, 0.6832, 0.6967], ["O", 0.1328, 0.3387, 0.8414], ["Ga", 0.961, 0.4158, 0.9331], ["O", 0.6801, 0.1986, 0.9227], ["B", 0.3018, 0.0118, 0.4962], ["O", 0.7512, 0.8242, 0.6031], ["O", 0.9069, 0.0817, 0.4853], ["O", 0.9937, 0.1783, 0.6854], ["O", 0.7498, 0.7042, 0.7366], ["O", 0.2805, 0.0293, 0.7406], ["O", 0.0963, 0.4379, 0.7059], ["O", 0.385, 0.6668, 0.6389], ["O", 0.0983, 0.4928, 0.482], ["B", 0.0523, 0.7277, 0.6536], ["O", 0.1365, 0.6933, 0.8035], ["O", 0.9844, 0.9845, 0.9199], ["O", 0.7608, 0.1409, 0.6709], ["O", 0.0658, 0.3724, 0.5838], ["O", 0.2317, 0.5489, 0.961], ["Ga", 0.0509, 0.0359, 0.8803], ["O", 0.1239, 0.9634, 0.845], ["O", 0.4653, 0.3441, 0.7148], ["O", 0.0424, 0.6897, 0.8615], ["B", 0.1285, 0.654, 0.8396], ["O", 0.0666, 0.2645, 0.5165], ["B", 0.4122, 0.3523, 0.8022], ["O", 0.4966, 0.3563, 0.8973], ["Ga", 0.405, 0.4296, 0.9298], ["O", 0.3812, 0.467, 0.4578], ["O", 0.2646, 0.3156, 0.4724], ["O", 0.9796, 0.7359, 0.6228], ["Ga", 0.631, 0.6002, 0.7405], ["O", 0.7566, 0.1278, 0.759], ["O", 0.6902, 0.0223, 0.9501], ["B", 0.2775, 0.4392, 0.5761], ["O", 0.4855, 0.5528, 0.9425], ["Ga", 0.7113, 0.5718, 0.486], ["O", 0.9178, 0.3415, 0.8891], ["O", 0.8756, 0.7016, 0.8018], ["Ga", 0.9873, 0.2083, 0.4762], ["Ga", 0.829, 0.4588, 0.8694], ["B", 0.41, 0.8654, 0.4795], ["B", 0.6764, 0.7071, 0.8506], ["B", 0.873, 0.4092, 0.6313], ["O", 0.6324, 0.8383, 0.9408], ["O", 0.9948, 0.7379, 0.9432], ["Ga", 0.8642, 0.8285, 0.4999], ["O", 0.3429, 0.0666, 0.4662], ["O", 0.88, 0.5382, 0.9123], ["O", 0.6024, 0.0179, 0.6477], ["O", 0.4704, 0.8333, 0.7595], ["B", 0.3699, 0.365, 0.4695], ["O", 0.6308, 0.312, 0.6791], ["O", 0.9234, 0.4845, 0.6098], ["O", 0.475, 0.8975, 0.6788], ["Ga", 0.6392, 0.1854, 0.6387], ["O", 0.5385, 0.5601, 0.8448], ["O", 0.6163, 0.1651, 0.986], ["O", 0.7058, 0.1993, 0.5935], ["O", 0.5662, 0.7637, 0.623], ["O", 0.388, 0.3635, 0.9766], ["O", 0.3503, 0.157, 0.5902], ["B", 0.386, 0.2908, 0.7362], ["O", 0.6176, 0.0387, 0.7253], ["B", 0.9677, 0.1252, 0.8092], ["O", 0.1427, 0.9136, 0.7165], ["B", 0.0977, 0.1979, 0.941], ["O", 0.9299, 0.3387, 0.457], ["B", 0.0504, 0.8503, 0.7152], ["O", 0.5984, 0.8057, 0.5618], ["O", 0.3644, 0.4045, 0.8323], ["O", 0.6378, 0.613, 0.9779], ["O", 0.9743, 0.8426, 0.7419], ["O", 0.2229, 0.0626, 0.518], ["B", 0.7069, 0.7461, 0.7005], ["O", 0.6259, 0.529, 0.5242], ["O", 0.2581, 0.4515, 0.6685], ["O", 0.8925, 0.3925, 0.979], ["O", 0.5123, 0.6775, 0.5055], ["O", 0.889, 0.8509, 0.449], ["O", 0.1678, 0.6772, 0.7389], ["B", 0.3892, 0.7579, 0.7492], ["B", 0.0974, 0.2088, 0.6927], ["O", 0.7383, 0.736, 0.4909], ["B", 0.0115, 0.0352, 0.5897], ["O", 0.5206, 0.3303, 0.8071], ["O", 0.1724, 0.9283, 0.7827], ["Ga", 0.9031, 0.1058, 0.6559], ["B", 0.8071, 0.0525, 0.502], ["O", 0.7719, 0.6501, 0.8544], ["O", 0.5203, 0.8962, 0.4845], ["O", 0.3189, 0.3486, 0.5921], ["O", 0.839, 0.297, 0.7386], ["O", 0.7211, 0.4968, 0.7189], ["Ga", 0.0103, 0.2449, 0.5661], ["O", 0.401, 0.8335, 0.9698], ["B", 0.1948, 0.5014, 0.9299], ["B", 0.1772, 0.0241, 0.5498], ["O", 0.2672, 0.4406, 0.9072], ["Ga", 0.8284, 0.5758, 0.6927], ["B", 0.1049, 0.9764, 0.8081]]}, "definitions": "The barrier for holes is the channel's valence edge less the insulator's, and that for electrons is the insulator's conduction edge less the channel's. By our own rule, the glass's valence edge passes over one filled level for every 20 anions, which in oxides usually puts it 0.2 to 0.7 eV under the highest, and with nitrogen can put it further. Its conduction edge passes over up to as many empty levels that are spread over fewer than ten atoms.", "run_times": ["r²SCAN and HSE06 on the channel's crystal in our DFT code (8 atoms): 52 s on 16 vCPUs (AMD EPYC).", "melt, quench and vibrations of the glass with PET-MAD, 6 runs (125 atoms): 2,158 to 3,386 s each on 4 vCPUs (AMD EPYC).", "r²SCAN relaxation of the glass in our DFT code, 6 runs (125 atoms): 205 to 811 s each on 16 vCPUs (AMD EPYC, Intel Xeon).", "levels of the glass in our DFT code, once with HSE06 and twice with dielectric-dependent PBE0, 6 runs (125 atoms): 286 to 542 s each on 16 vCPUs (AMD EPYC).", "melt and quench of the insulator on the channel with PET-MAD, 10 runs (295 atoms): 752 to 2,390 s each on 16 vCPUs (AMD EPYC, Intel Xeon).", "r²SCAN relaxation of the stack in our DFT code, 10 runs (295 atoms): 322 to 538 s each on 16 vCPUs (AMD EPYC, Intel Xeon)."]}